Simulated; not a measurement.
{"formula": "SiAs", "space_group": "C2/m", "property": "point defect", "of": {"defect": "S on As's site", "site": ["As", "4i", 0.0383, 0, 0.322]}, "method": {"name": "HSE06 supercell at one k-point, with the atoms held where r²SCAN+rVV10 left them after a search in PBEsol, and corrected for its size", "program": "VASP 6.6.1, with our DFT code for the band gap and the permittivities, and pydefect 0.10.1 for the correction", "known_error": "Twenty donors' levels were 0.13 eV from measured ones on average, but the eight deeper than 0.1 eV were 0.3 off and the worst 1.2."}, "notes": ["Only the nearest neighbours are listed, so longer bonds may be left out.", "The remaining notes are on the crystal's structure and ground state.", "The gap in r²SCAN+rVV10 is typically 20 to 30% too narrow, by our tests."], "caution": "Some of these results are doubtful; see the notes after them.", "values": {"host_band_gap_eV": 1.52, "stable_charges": [1, -1], "transition_levels": [{"charges": "+1/-1", "above_valence_band_eV": 1.15, "below_conduction_band_eV": 0.38}]}, "structure": {"cell": {"a": 16.235, "b": 3.67, "c": 9.63, "beta": 107.04}, "sites": [["Si", "4i", 0.0665, 0, 0.0901], ["Si", "4i", 0.2629, 0, 0.7063], ["Si", "4i", 0.368, 0, 0.5853], ["As", "4i", 0.0383, 0, 0.322], ["As", "4i", 0.3342, 0, 0.3282], ["As", "4i", 0.3496, 0, 0.9524]], "relaxed_in": "r²SCAN+rVV10", "starting_structure": "a calculated one from the Open Quantum Materials Database"}, "ground_state": {"method": "r²SCAN+rVV10", "program": "our DFT code", "energy_above_hull_meV_per_atom": 0, "magnetic_order": "none"}, "notes_on_the_results": {"notes": ["Charges from +1 to −1 were calculated, in a supercell of 48 atoms whose images lie 9.8 Å apart. There, at one mean-value k-point, away from Γ, VASP relaxed eleven defect structures with PBEsol, and then, with r²SCAN+rVV10, the best at each charge that the defect held. A relaxation stops, often at its first step in the second functional, once it is predicted to gain under 4 meV more in the first or 8 meV in the second, and that gain is counted. One that runs out of steps may have up to 50 meV left. The size correction (after Kumagai and Oba) uses a static permittivity of 7.7 to 11.7 by axis. Of three sites it is on the one that is lowest at a charge of +1, by 0.00 and 0.01 eV in PBEsol. Its other charges were started only there, and on another site its levels may differ.", "VASP then ran HSE06 on three of the defect's structures and on the perfect cell, with the atoms held. Those are the states that were stable in r²SCAN or might become so, and the hybrid hasn't tested any other charge. The valence-band top is the perfect cell's highest level, moved by r²SCAN's step from its k-point to the true top, and the gap of 1.5 eV is HSE06's by our DFT code.", "As the Fermi level rises through the gap, the defect's charge goes from +1 to −1. (+1/−1) lies 1.15 eV above the valence-band top and 0.38 eV below the conduction-band bottom. It takes more than one electron at once (negative U), and there the charge 0 lies 0.17 eV higher.", "Counting from the valence-band top, the study from r²SCAN+rVV10's energies, in the same gap, has (+1/−1) at 1.03 eV.", "At a charge of +1, it has 3 Si at 2.30 Å, where As had 3 Si at 2.39 Å, and lies 0.4 Å off the site. At a charge of −1, it has 2 Si at 2.18 Å, where As had 3 Si at 2.39 Å (of which 1 Si is now 3.32 Å away), and lies 0.4 Å off the site, and one Si atom has moved 1.0 Å away from the defect's site."]}, "run_times": {"this_property": ["Our DFT code, r²SCAN single point, 2 runs (12 atoms): 6 s (36 k-points) and 26 s (144 k-points) on 4 vCPUs (Intel Xeon).", "Our DFT code, r²SCAN single point with band energies, 5 runs (12 atoms): from 7 s (36 k-points, bands at 15 k-points) to 22 s (36 k-points, bands at 90 k-points) on 4 vCPUs, summing to 61 s.", "Our DFT code, HSE06 single point with band energies (12 atoms, 60 k-points, bands at 4 k-points): 1.9 min on 16 vCPUs (AMD EPYC).", "Our DFT code, r²SCAN DFPT Γ-point phonons, permittivity and Born charges with their ground state (12 atoms, 96 k-points, further k-points of its own for the field's response): 77 s on 16 vCPUs (AMD EPYC).", "pydefect, finite-size charge corrections, 12 runs: 2 to 3 s each on 4 vCPUs (AMD EPYC), summing to 26 s.", "Its runs, timed or not, include those on the perfect crystal, and the semilocal search for the defect's structures."]}}